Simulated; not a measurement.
{"fragment": "CH3NC(CH3)NCH2", "formula": "C4H8N2", "covered_by": "O*, 4 in the cell, or 3.0 a nm²", "face": "Ru(10-15)", "about": "Part of a network of reactions for the thermal atomic layer deposition of Ru on itself. The slab was cut from the crystal at rev-vdW-DF2's lattice (a = 2.711, c = 4.276 Å), and is 7.2 Å thick, with its lowest 50% of atoms held. It has narrow (0001) terraces, between steps of both close-packed sorts. In rev-vdW-DF2's tests of this slab with Cl, CO and an adatom, a finer k-mesh than the energies' moved an energy of adsorption by up to 0.01 eV (0.6%), a wider cell (where the site was the same) by 0.01 eV (0.6%), and more held layers by 0.13 eV (7.0%), where the percentages are of those energies' mean size.", "method": "Plane-wave PAW DFT in our DFT code. rev-vdW-DF2 made the structures and vibrations, from starts that learned potentials proposed, and r²SCAN+rVV10, optB88-vdW and RPBE are single points on those structures. optB88-vdW is close kin to rev-vdW-DF2, so their agreement shows little. RPBE has no dispersion, so it binds large fragments too weakly, to the slab and to each other. A star marks what is adsorbed. Energies are electronic, with no zero-point energy unless they say so. PET-MAD ran with D3 dispersion. The slab is Ru80, with its lowest 40 atoms held, in a cell of 1.35 nm² by 25 Å, with a dipole correction. Its k-mesh is 2×2 shifted for structures and 3×3 for energies, which are extrapolated from a Gaussian smearing of 0.2 eV. Each energy had a search for lower electronic states. rev-vdW-DF2's also tested for a magnet, and the other methods have spin only where it found one. In a bond or a structure the slab's atoms are marked (s) and the layer's (l), and z is from the slab's highest atom under the layer alone. Atoms count as bonded within 1.22 times the sum of their covalent radii plus 0.1 Å, and hollows of different stacking aren't told apart. Wavenumbers are with the slab held still, so by the reduced mass the stretch of a bond to one of its atoms is too low, by up to about half where that atom is much the lighter. The layer is held still too, so the stretch of a heavy atom's bond to one of its light atoms can be several times too low. The layer's copies are spectators, and whatever the equation names is added to them. Every structure has that same count, which stay whole on the slab but are arranged anew, and its energy is taken against the layer alone, as its own search arranged it, which needn't be the lowest way. What is added can squeeze the spectators into the rest of a small cell, which can cost more than on a wide face at this coverage. Only a metal atom that is added, bare or in a complex, may bond to spectators, and not if one of its ligands is their like. Any other bond to one counts as another species, and so as another step. Whether such a layer would form, or last at a process's temperature, isn't tested here.", "the_layer_alone_in_rev-vdW-DF2": {"copies_by_their_bonds": {"O to 3 Ru": 2, "O to 2 Ru": 2}}, "known_errors": ["Against 9 binding energies of H, O and small molecules on Ru, Rh and Ir, derived from measurements, the mean absolute error was 0.33 eV (29% of the mean size) in rev-vdW-DF2, 0.49 (43%) in r²SCAN+rVV10, 0.33 (29%) in optB88-vdW and 0.29 (25%) in RPBE. In rev-vdW-DF2, all of them were too strong. RPBE's error is mostly that of NH₃ and two alkanes, which it binds too weakly or not at all. In rev-vdW-DF2, 7 differences between them of over 0.2 eV (0.61 on average) were 25% off, and 100% had the right sign. So rev-vdW-DF2 missed our pass mark (0.2 eV and 25%, with differences under 50% off and 85% right in sign). Trends between faces are barely tested. No measured case had a halogen, a precursor or a large ligand, or was on Mo or a compound.", "That check is of clean faces. Among spectators only two values were checked, water's binding among O on Ru and CO's barrier to burning among O on Rh (with 0.44 of a layer, against the measured 0.5), and the mean absolute error was 0.18 eV (20% of the mean size) in rev-vdW-DF2, 0.33 (37%) in r²SCAN+rVV10, 0.18 (21%) in optB88-vdW and 0.27 (30%) in RPBE. These are too few for a pass.", "A lower arrangement may exist. A fragment that is no step's reactant has seldom had such a start.", "Of 161 random states and tops on covered faces, a search twice as long from another seed found one lower by over 0.1 eV for 29 (18%), by 1.12 eV at most, and only a higher one for 25. It found one for 1 of the 2 that had none.", "In 14 random cases with no spin in the narrower cells, VASP's r²SCAN+rVV10 gave the saddles' heights over their two ends within 0.008 eV of this program's on average (1.0% of their mean size), and 0.04 eV at worst."], "search": "The learned potential PET-MAD relaxed 64 starts, and then 32 changes to the lowest. Some were set aside, as it bonded to a spectator (3 starts). Another learned potential relaxed the lowest again. DFT relaxed 5 of the proposed structures.", "reaction": "CH3NC(CH3)NCH2(g) → CH3NC(CH3)NCH2*", "its_energy_eV": {"covered": {"rev-vdW-DF2": -3.39, "r²SCAN+rVV10": -3.76, "optB88-vdW": -3.26, "RPBE": -1.2, "range": "2.56 eV, 88% of their mean size (0.50 eV without RPBE)", "signs": "agree"}, "clean": {"rev-vdW-DF2": -3.74, "r²SCAN+rVV10": -4.12, "optB88-vdW": -3.71, "RPBE": -2.32}}, "rise_from_the_clean_face_eV": {"rev-vdW-DF2": 0.35, "r²SCAN+rVV10": 0.37, "optB88-vdW": 0.45, "RPBE": 1.11, "range": "0.76 eV, 133% of their mean size (0.10 eV without RPBE)", "signs": "agree"}, "in_rev-vdW-DF2": {"bonded": "C to 1 Ru (×2); N to 2 Ru (×2)", "bonded_on_the_clean_face": "C to 1 Ru; N to 1 Ru (×2)", "bonds_to_the_slab_Å": {"C1–Ru(s)": [2.13], "N4–Ru(s)": [2.12, 2.15], "C5–Ru(s)": [2.18], "N10–Ru(s)": [2.03, 2.17]}, "own_bonds_Å": {"C1–N4": 1.45, "N4–C5": 1.45, "C5–C6": 1.52, "C5–N10": 1.46, "N10–C11": 1.47}, "bader_charge_e": -0.81, "bader_charges_e": {"C1": 0.15, "N4": -0.98, "C5": 0.49, "C6": 0.01, "N10": -0.95, "C11": 0.29}, "work_function_eV": {"the_layer_alone": 5.48, "with_it": 4.82}, "wavenumbers_cm-1": "141 153 182 191 235 256 272 291 335 347 392 498 524 585 631 656 761 858 984 998 1009 1068 1070 1079 1111 1136 1168 1343 1371 1392 1412 1415 1432 1433 2893 2898 2920 2965 2969 2995 3006 3035", "to_the_nearest_spectators_Å": ["H3–O(l) 3.30", "N10–O(l) 3.37", "C5–O(l) 3.62"], "structure_Å": "C1 0.00 0.00 1.02; H2 0.83 -0.66 1.32; H3 -0.73 0.13 1.83; N4 0.43 1.27 0.47; C5 1.55 2.01 1.01; C6 1.87 1.71 2.47; H7 2.18 0.67 2.60; H8 0.98 1.88 3.11; H9 2.68 2.36 2.83; N10 1.40 3.42 0.66; C11 0.77 4.25 1.70; H12 1.39 4.29 2.61; H13 0.65 5.27 1.31; H14 -0.23 3.85 1.95; Ru(s) -0.92 -0.65 -0.79; Ru(s) 1.14 0.92 -1.50; Ru(s) -1.11 2.04 -0.82; Ru(s) 3.31 1.33 -0.08; Ru(s) 0.88 3.67 -1.43; Ru(s) 3.17 3.92 -0.20; O(l) -3.53 1.80 1.25; O(l) 4.07 5.45 0.78; O(l) 4.55 0.01 0.68"}, "run_times": ["a search for a fragment's layers with the learned potential PET-MAD (112 atoms): 3,385 s on 16 vCPUs (AMD EPYC).", "anneals by molecular dynamics, and relaxations with a learned potential, and not DFT (84 atoms): 159 s on one shared H100.", "relaxations with a learned potential, and not DFT, 2 runs (84 to 98 atoms): 1 to 2 s each on one shared H100.", "rev-vdW-DF2 relaxation of a slab in our DFT code, 10 runs (84 to 98 atoms): 82 to 373 s each on 16 vCPUs (AMD EPYC, Intel Xeon).", "rev-vdW-DF2 single point on a slab in our DFT code, with a search for lower electronic states, 4 runs (84 to 98 atoms): 58 to 1,255 s each on 16 vCPUs (AMD EPYC, Intel Xeon).", "a search for a fragment's poses with the learned potential PET-MAD (94 atoms): 894 s on 16 vCPUs (AMD EPYC).", "a search for a fragment's poses among spectators with the learned potential PET-MAD (98 atoms): 422 s on 16 vCPUs (Intel Xeon).", "r²SCAN+rVV10 single point on a slab in our DFT code, with a search for lower electronic states, 2 runs (84 to 98 atoms): 461 to 826 s each on 16 vCPUs (Intel Xeon).", "optB88-vdW single point on a slab in our DFT code, with a search for lower electronic states, 2 runs (84 to 98 atoms): 88 to 182 s each on 16 vCPUs (AMD EPYC, Intel Xeon).", "RPBE single point on a slab in our DFT code, with a search for lower electronic states, 2 runs (84 to 98 atoms): 65 to 154 s each on 16 vCPUs (AMD EPYC, Intel Xeon).", "rev-vdW-DF2 force constants of an adsorbate by finite differences in our DFT code, 3 runs (98 atoms): 703 to 956 s each on 16 vCPUs (AMD EPYC, Intel Xeon)."]}